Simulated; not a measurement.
{"material": "Si₀.₀₃₁₂₅Ge₀.₈₄₃₇₅Sn₀.₁₂₅/In₀.₇₅Al₀.₂₅P₀.₇₅Sb₀.₂₅ on InP(110)", "family": "junctions between semiconductors of different families", "design": {"substrate": "InP", "face": "110", "first": "Si0.03125Ge0.84375Sn0.125", "second": "In0.75Al0.25P0.75Sb0.25"}, "method": "VASP, version 6.6.1. Each layer is strained to the substrate's lattice and relaxed in r²SCAN+rVV10, an alloy as one quasirandom cell of 32 atoms. Its band edges are HSE06's, plus the shift that spin–orbit coupling gives the valence edge at Γ in r²SCAN. An alloy's conduction edge is the centre of its lowest valley, by our own unfolding of the cell's states. A cubic alloy's valence edge comes from the centre of its cell's three top levels, which our own code splits again by the standard three-band formula, with the parent crystals' calculated splitting under that strain and the cell's own strength of spin–orbit coupling. A superlattice of the two, of 24 to 128 atoms and relaxed in r²SCAN, lines them up by the electrostatic potential at its inner atoms. Our own optimiser moves the atoms, and a step whose electrons don't converge is discarded and repeated with another algorithm.", "check_against_measurements": {"summary": "Against 14 measured junctions between families, the barrier for holes missed by 0.38 eV on average and by up to 0.75. Ten have germanium or its tin alloy as one side, six of them from one laboratory, and all ten steps came out too large in size. Only two join a III–V to a II–VI, and both came out about 0.2 eV too small. The other two, with silicon and copper chloride, came out 0.6 eV too small, and silicon-rich layers were left out of these rules after that was seen. Ten were measured on (001), where the offset depends on the interface's make-up, and all were calculated on (110). Barriers for electrons missed by 0.34 on average, their changes were no better than predicting none, and the gaps weren't scored.", "properties": {"barrier for holes": {"bar": "missed, with values 0.38 eV off on average against a bar of 0.34, though its error in a change is 0.17 where predicting no change has 0.49", "least_change_taken_as_resolved": "0.65 eV"}}, "failed": {"barrier for electrons": "an error in a change of 0.34 eV, against a bar of 0.17 and 0.33 for predicting no change"}}, "no_result": "In HSE06 the s-like conduction state of Si₀.₀₃₁₂₅Ge₀.₈₄₃₇₅Sn₀.₁₂₅ lies below the top of its valence band, even without spin–orbit coupling, so it has no ordinary band edges.", "run_times": ["r²SCAN+rVV10 relaxation of a strained layer in VASP, 2 runs (32 atoms): 2,072 to 2,580 s each on 16 vCPUs (AMD EPYC, Intel Xeon).", "r²SCAN and HSE06 levels of a strained layer in VASP (32 atoms): 4,328 s on 16 vCPUs (AMD EPYC).", "r²SCAN levels of a strained layer, without and with spin–orbit coupling, in VASP (32 atoms): 918 s on 16 vCPUs (AMD EPYC)."]}